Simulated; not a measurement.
{"formula": "InAl3As4", "space_group": "P-43m", "property": "a dopant's or impurity's charge states, levels and formation energy", "of": {"defect": "La on Al's site"}, "series": ["Guests on Al's site in InAl3As4 (P-43m)", "La on Al's site in different crystals"], "results": {"r²SCAN": {"method": {"name": "r²SCAN supercell at one k-point, searched from several starting structures in PBEsol, corrected for its size, and set against HSE06's band edges, with the energies of the states that are stable or nearly so from a larger supercell of 96 atoms", "program": "VASP 6.6.1 for the supercells and the alignment of the band edges, and our DFT code for the host's permittivities, gap in HSE06 and competing phases, with our own scripts for the search, the relaxations and the size correction", "known_error": "As it's run here, against 16 measured levels of s and p elements on a site (12 in Si or Ge), this method was 0.09 eV off on average, or 7% of the gap (34% at worst), where guessing mid-gap is 31% off. That passed our mark. It gave no value for 2 more. The tests of the method as it's run here weren't blind: the calculation, and our rules for which values count, were refined after results on those cases had been seen, though nothing was fitted to them. Localised holes have come out as much as 0.8 eV too deep, which for Zn in Ga₂O₃ was 108% of the measured depth. Formation energies were checked only for 8 interstitial 3d metals in Si, and were 0.43 eV (16%) from measured ones on average, and mostly too low.", "formation_energies": "They are VASP's, all raised by 0.03 eV, which is our DFT code's difference from it on single points at a charge of 0, each with its own elements. That is because VASP's PAW files here are lighter."}, "values": {"host_band_gap_in_HSE06_eV": 2.15, "stable_charges": [1, 0], "transition_levels": [{"charges": "+1/0", "rests_on": "the carrier's orbital in the distorted cell without it, which avoids self-interaction", "above_valence_band_eV": 0.12, "below_conduction_band_eV": 2.03}], "formation_energy_with_fermi_level_at_valence_band_top_eV": {"+2": 2.91, "+1": 2.22, "0": 2.34, "-1": 4.83, "-2": 7.49}, "formation_energy_with_fermi_level_in_mid_gap_eV": 2.34, "growth_for_these_energies": {"favours_the_defect": "most", "chemical_potentials_from_elements_at_0_K_eV": {"La": -3.61, "Al": -1.22}, "in_equilibrium_with": ["the phases into which the crystal would decompose, in its place", "solid AlAs from the Materials Project", "solid LaAs from the Materials Project"]}, "unpaired_electrons": {"+1": 1, "0": 0}}, "bader_charges": {"method": "Bader's partition of r²SCAN's density in our DFT code, on VASP's structures and spins, in units of e. They are usually much smaller than formal charges.", "by_the_cell's_charge": {"0": {"guest": 1.67, "atom_that_it_replaces": 2.09, "nearest_neighbours": [{"element": "As", "count": 4, "mean_charge": -1.69, "in_the_perfect_crystal": -1.78}]}}}, "second_code": {"method": "Our DFT code repeated the stable states in r²SCAN as single points on VASP's structures and spins, with its own PAW files and its own energies of the elements. It then searched each for a lower electronic state, with the spin free and the atoms held. The structures, the band edges, any change in a larger supercell and any hydrogen-like estimate are taken from the first calculation, so those aren't checked. For a localised carrier only the closed shell at its structure was repeated, since its energy is taken from that.", "levels_above_valence_band": {"(+1/0)": {"VASP_eV": 0.12, "dft_eV": 0.12, "difference_as_percent_of_the_gap": 0.1}}, "formation_energy_from_the_elements_in_mid_gap": {"VASP_eV": -0.09, "dft_eV": -0.06}, "search_by_charge": {"0": "It found no state more than 0.05 eV lower."}}}, "HSE06": {"method": {"name": "HSE06 supercell at one k-point, with the atoms relaxed from where r²SCAN left them after a search in PBEsol, and corrected for its size, with r²SCAN's changes of energy in a larger supercell of 96 atoms", "program": "Our DFT code, after the semilocal runs in VASP 6.6.1, with our own scripts for the search, the relaxations and the size correction", "known_error": "As it's run here, against 18 measured levels of s and p elements on a site (13 in Si or Ge), this method was 0.08 eV off on average, or 9% of the gap (36% at worst), and mostly too high, where guessing mid-gap is 32% off. That passed our mark. The tests of the method as it's run here weren't blind: the calculation, and our rules for which values count, were refined after results on those cases had been seen, though nothing was fitted to them. It usually binds a localised hole less deeply than the study in r²SCAN does."}, "values": {"host_band_gap_eV": 2.15, "stable_charges": [0], "transition_levels": []}}, "DD-RSH-CAM": {"method": {"name": "DD-RSH-CAM supercell at one k-point, with the atoms relaxed from where r²SCAN left them after a search in PBEsol, and corrected for its size, with r²SCAN's changes of energy in a larger supercell of 96 atoms", "program": "Our DFT code, after the semilocal runs in VASP 6.6.1, with our own scripts for the search, the relaxations and the size correction", "known_error": "As it's run here, against 16 measured levels of s and p elements on a site (13 in Si or Ge), this method was 0.10 eV off on average, or 10% of the gap (42% at worst), and mostly too high, where guessing mid-gap is 31% off. That passed our mark. It gave no value for 2 more. The tests of the method as it's run here weren't blind: the calculation, and our rules for which values count, were refined after results on those cases had been seen, though nothing was fitted to them. Localised holes have come out over 1 eV too deep, which for Li in MgO is over 150% of the measured depth."}, "values": {"host_band_gap_eV": 2.26, "stable_charges": [1, 0], "transition_levels": [{"charges": "+1/0", "above_valence_band_eV": 0.06, "below_conduction_band_eV": 2.19}]}}}, "agreement": "The functionals r²SCAN, HSE06 and DD-RSH-CAM disagree on whether this defect can turn positive (a donor level): in r²SCAN and DD-RSH-CAM it is stable at a charge of +1 and 0; in HSE06 at 0. A level counts here however deep it is, and needn't dope the crystal. The one level that can be compared is (+1/0): r²SCAN and DD-RSH-CAM put it 6% and 3% of the way up their gaps, and differ by 3% of the gap. These results aren't independent: the hybrids start from r²SCAN's structures and spins, or from each other's, and try no other charge, and r²SCAN takes HSE06's band edges.", "formation_energy_from_the_elements_in_mid_gap": {"about": "The guest comes from its element at 0 K, and any atom that it replaces returns to its own, so no compound limits their chemical potentials. The Fermi level is in the middle of HSE06's gap, and each method has its own lowest charge there. The elements have r²SCAN's structures and magnetic orders in each method, but for weak moments and moves worth under 0.05 eV, and any change that r²SCAN found in a larger supercell is added in each. Unless it's noted otherwise, the r²SCAN and rev-vdW-DF2 values are VASP's, shifted by our DFT code's difference from it on single points in r²SCAN. The HSE06 value comes from the same code and supercells as its levels, with no dispersion forces. The rev-vdW-DF2 value comes from single points in VASP on r²SCAN's structures and spins, at each charge within 0.5 eV of the lowest in r²SCAN. HSE06's and rev-vdW-DF2's formation energies haven't been checked against measurements. HSE06's value rests on elemental La, and a hybrid is poorly suited to a metal with partly filled d bands.", "r²SCAN": {"program": "VASP, shifted towards our DFT code", "charge": 0, "energy_eV": -0.06}, "HSE06": {"program": "our DFT code", "charge": 0, "energy_eV": -0.02, "by_charge_with_fermi_level_at_valence_band_top_eV": {"0": -0.02}}, "rev-vdW-DF2": {"program": "VASP, shifted towards our DFT code", "charge": 0, "energy_eV": 0.4}, "agreement": {"on_the_sign": "too near zero to tell", "spread_eV": 0.46, "spread_as_percent_of_the_mean_size": 288}}, "explaining_quantities": {"about": "These are for the first supercell, and the charges that came out stable, except those whose energy is only an estimate. Each functional relaxes from the last one's structure, and stops once it's predicted to gain under 8 meV more (16 in r²SCAN, after its first step), so distances may be a few hundredths of an Å off its own minimum, or still the last one's. One k-point can split bonds that should be equal, by as much as 6% for a soft centre in a narrow gap, and so a splitting of that size doesn't show a real distortion. A guest's move off its site may be false too. Orbitals are Kohn–Sham ones at the supercell's one k-point, which misses the band edges, and count from that functional's own valence-band top with no correction for the cell's charge, so they aren't transition levels. The nearest atoms needn't all be bonded.", "host_band_edges_on_r²SCAN's_structure_with_the_mean_potentials_aligned": {"r²SCAN": {"valence_band_top_eV": 0.0, "conduction_band_bottom_eV": 1.87}, "HSE06": {"valence_band_top_eV": -0.21, "conduction_band_bottom_eV": 1.94}}, "host_static_permittivity_in_r²SCAN_principal_values": [11.2, 11.2, 11.2], "r²SCAN": {"moments_and_shares": "within VASP's atomic spheres", "nearest_atoms_of_the_replaced_atom_Å": {"As": [2.47, 2.47, 2.47, 2.47]}, "by_charge": {"+1": {"nearest_atoms_Å": {"As": [2.83, 2.84, 2.89, 2.95]}, "guest_off_its_site_Å": 0.62, "largest_move_of_a_host_atom_Å": 0.71, "percent_of_the_trapped_carrier_on_the_guest": 14}, "0": {"nearest_atoms_Å": {"As": [2.86, 2.86, 2.87, 2.88]}, "guest_off_its_site_Å": 0.09, "largest_move_of_a_host_atom_Å": 0.44, "the_cell's_moment_μB": 0, "highest_filled_orbital": {"eV": -0.22, "percent_on_the_guest": 11}, "lowest_empty_orbital": {"eV": 2.13, "percent_on_the_guest": 17}}}}, "HSE06": {"moments_and_shares": "Hirshfeld's and Voronoi's, in our DFT code", "nearest_atoms_of_the_replaced_atom_Å": {"As": [2.47, 2.47, 2.47, 2.47]}, "by_charge": {"0": {"nearest_atoms_Å": {"As": [2.85, 2.85, 2.86, 2.87]}, "guest_off_its_site_Å": 0.08, "largest_move_of_a_host_atom_Å": 0.43, "the_cell's_moment_μB": 0, "highest_filled_orbital": {"eV": -0.29, "percent_on_the_guest": 6}, "lowest_empty_orbital": {"eV": 2.45, "percent_on_the_guest": 6}}}}, "DD-RSH-CAM": {"moments_and_shares": "Hirshfeld's and Voronoi's, in our DFT code", "nearest_atoms_of_the_replaced_atom_Å": {"As": [2.47, 2.47, 2.47, 2.47]}, "by_charge": {"+1": {"nearest_atoms_Å": {"As": [2.84, 2.88, 2.88, 2.94]}, "guest_off_its_site_Å": 0.6, "largest_move_of_a_host_atom_Å": 0.73, "the_cell's_moment_μB": 1, "moment_on_the_guest_μB": 0.09, "highest_filled_orbital": {"eV": -0.33, "percent_on_the_guest": 5}, "lowest_empty_orbital": {"eV": 0.53, "percent_on_the_guest": 8}}, "0": {"nearest_atoms_Å": {"As": [2.84, 2.84, 2.85, 2.85]}, "guest_off_its_site_Å": 0.08, "largest_move_of_a_host_atom_Å": 0.42, "the_cell's_moment_μB": 0, "highest_filled_orbital": {"eV": -0.29, "percent_on_the_guest": 6}, "lowest_empty_orbital": {"eV": 2.55, "percent_on_the_guest": 6}}}}}, "structure": {"host": {"relaxed_in": "r²SCAN", "relaxed_by": "our DFT code", "cell": {"a": 5.781}, "sites": [["In", "1a", 0, 0, 0], ["Al", "3c", 0, 0.5, 0.5], ["As", "4e", 0.2605, 0.2605, 0.2605]], "starting_structure": "an ordered model of a disordered alloy, made by putting other elements into a structure from the Materials Project or the Crystallography Open Database and relaxing it with the learned potential PET-OMat"}, "defect_in_r²SCAN": {"supercell_vectors_Å": [[-5.781, -5.781, 5.781], [-5.781, 5.781, 5.781], [-5.781, 0.0, -11.561]], "the_16_nearest_atoms_from_the_guest_by_charge_Å": {"+1": [["As", 2.05, 1.66, 1.03], ["As", -1.81, -1.88, 1.13], ["As", -1.51, 1.37, -2.05], ["As", 1.66, -1.47, -1.95], ["In", 0.16, 2.94, 2.33], ["Al", -2.93, -0.06, 2.37], ["In", 0.22, -3.07, 2.34], ["Al", 3.18, -0.07, 2.34], ["Al", -2.82, 2.86, -0.64], ["As", -1.33, 1.28, 3.7], ["Al", 3.07, -2.97, -0.67], ["Al", -2.94, -3.11, -0.64], ["As", 1.67, -1.43, 3.74], ["Al", 3.18, 2.97, -0.65], ["As", -4.16, 1.34, 0.78], ["In", 0.1, 2.8, -3.49]], "0": [["As", -1.77, 1.53, -1.64], ["As", 1.83, 1.52, 1.58], ["As", -1.72, -1.7, 1.55], ["As", 1.74, -1.67, -1.57], ["In", 0.05, 2.86, 2.9], ["In", 0.02, 2.86, -2.96], ["Al", -2.95, -0.12, 2.9], ["Al", -2.96, 2.89, -0.04], ["Al", 3.02, 2.89, -0.01], ["In", 0.05, -3.03, 2.9], ["Al", 2.99, -0.11, -2.94], ["Al", -2.97, -0.08, -2.99], ["Al", 3.02, -0.08, 2.94], ["In", 0.02, -3.02, -2.95], ["Al", -2.96, -3.06, 0.0], ["Al", 3.01, -3.05, -0.05]]}}}, "notes": {"on all the methods": ["Charges from +2 to −2 were calculated, in a supercell of 48 atoms whose images lie 10.0 Å apart. There, at one mean-value k-point, away from Γ, VASP relaxed 60 defect structures with PBEsol, and then, with r²SCAN, the best at each charge that the defect held. A relaxation stops, often at its first step in the second functional, once it is predicted to gain under 4 meV more in the first or 8 meV in the second (16 after its first step), and that gain is counted. One that runs out of steps may have up to 50 meV left. The size correction (after Kumagai and Oba) uses a static permittivity of 11.2. Of the structures in PBEsol, 28 began from random distortions, at charges of +1, 0 and −1. Where PBEsol left other forms near the best there, the lowest few were relaxed in r²SCAN too. Last, six in PBEsol began from the best structure of a nearby charge. That stage, with its finds carried to nearby charges, lowered the first supercell's own state by 0.15 eV at +1, 0.09 eV at −1 and 0.09 eV at −2. Since the first supercell's size can decide between close structures, two more of them, at a charge of 0, were relaxed in r²SCAN in a larger one too. No clearly lower state came of that.", "An electron that might trap itself beside it wasn't sought.", "Only the nearest neighbours are listed, so longer bonds may be left out.", "Every value leaves out spin–orbit coupling, which in r²SCAN narrows the host's gap by 0.10 eV (5%).", "The host was relaxed with its symmetry kept. On a coarser k-mesh that both codes took, VASP's gap with the supercell's PAW files differs from our DFT code's in HSE06 by +0.001 eV (+0.0%), and in DD-RSH-CAM by +0.015 eV (+0.7%).", "DD-RSH-CAM's share of exact exchange comes from the electronic permittivity in r²SCAN, and wasn't made self-consistent. Fitted to the screening in the random-phase approximation on r²SCAN's bands, its inverse range is 1.19 Å⁻¹.", "The search can still miss a lower structure. In 91 settled defects of a random sample, twelve further random starting structures at each charge that they held lowered the least energy at some Fermi level by over 0.1 eV in 11, in r²SCAN's first supercell. The median of those falls was 0.4 eV (17% of the gap), and the largest 1.9 eV. Counting unstable charges too, 27 of 424 states fell by over 0.1 eV. This record's values include no such further random structures.", "At a charge of +1, −1 and −2, the stage with random starts replaced the search's earlier state, for a gain of under 0.5 eV. That earlier state didn't go on to any larger supercell or hybrid, where it could be the lower. ", "To scale any error here, 0.1 eV is 4.6% of this crystal's gap in HSE06. The tests and other runs of ours that the methods' notes cite mostly used earlier builds of the programs."], "on r²SCAN": ["Aligned by the mean electrostatic potential, HSE06's valence-band top lies 0.21 eV below r²SCAN's, and its conduction-band bottom 0.07 eV above r²SCAN's, whose gap is 1.87 eV with the supercell's settings. Unless it is said below, a deep level stays put while those edges move, so its depth changes by that edge's shift.", "With r²SCAN, VASP also relaxed the states that are stable or nearly so in a larger supercell, of 96 atoms whose images lie 14.2 Å apart, and corrected them likewise. That changed their energies by −0.06 eV at +1 with the hole trapped and +0.05 eV at 0. One more state was run in that cell, but at a charge of +1 in a form that isn't r²SCAN's stable one, a carrier that was held in the first cell didn't stay localised there by our test, which can be too strict, so its energy is less sure. The results include those changes, while the structures are the first cell's. Any other charge takes the change of the nearest one that was repeated without a trapped carrier. Counting from the valence-band top, the first cell alone gave (+1/0) at 0.02 eV. A still larger cell might move (+1/0) by up to as much again, either way.", "At the level (+1/0) the hole is localised on and around one As (one with 2 Al, 1 In and 1 La neighbours). Its energy is taken from the orbital that it empties, in the distorted cell with that orbital filled, since r²SCAN would spread it out, and moves with the valence-band top from r²SCAN to HSE06. No negative state was found to be stable in the gap (though the crossing (0/−1) lies only 0.34 eV inside the conduction band).", "At a charge of 0, it has 4 As at 2.87 Å, where Al had 4 As at 2.47 Å. At a charge of +1 the defect has the localised hole. 29% of its orbital is on one As, with 20% on another As and 14% on one La, up to 5.2 Å away. The first As's 2 bonds to Al, of 2.41 Å, lengthen by between 0.02 and 0.05 Å, its bond to In, of 2.59 Å, lengthens by 0.05 Å, and its bond to La, of 2.87 Å, shortens by 0.03 Å. The As moves 0.23 Å relative to those neighbours.", "At a charge of +2 it or the atoms near it can rearrange, but the best such structure that was found misses being stable by 0.69 eV where it comes nearest: it has 4 As at 2.84 to 2.98 Å, where Al had 4 As at 2.47 Å, and lies 0.7 Å off the site, and 2 As atoms have moved 0.7 Å away from the defect's site.", "These energies put the crystal 11 meV per atom above its competing phases of other formulas, which is within the functional's error, so it is taken as level with them, which narrows the chemical potentials' range or fixes them.", "Where La has a partly filled d or f shell, its levels are less sure, since r²SCAN misplaces such a shell.", "These further numbers aren't settled. The distortion that traps the hole costs 0.30 eV, so that its light would peak at 1.73 eV.", "The supercell's shape and volume were held, and the strain around this La reaches its images, so the formation energies may be too high or too low.", "At a charge of −1 and −2, where it isn't stable, the last carriers may be the band's own, which only so small a cell holds near the defect. At a charge of +1 the hole is no deeper than so loose a carrier can come out too deep, so it may not be localised at all. In GaN, two holes that spread as far over their neighbours as this one still came out about 0.2 eV too deep, or 6% of its gap, in the larger supercell.", "The chemical potentials rest on energies at 0 K in r²SCAN, by our DFT code, of the elements, the host and any competing phases, each relaxed within its symmetry and searched for lower magnetic states in small cells. Those phases were picked from lists of known and predicted crystals by earlier calculations and learned potentials' estimates, so one may have been missed. Unmeasured cells that seem to be only the host with a little of the guest weren't counted.", "The formation energy depends only on the difference between the two chemical potentials, and other pairs may give the same."], "on HSE06": ["Our DFT code then relaxed the perfect cell and six of the defect's structures in HSE06, on the same lattice. The perfect cell's atoms moved by up to 0.01 Å, which gained 0.00 eV, and the defect's structures were given the same moves beforehand. The valence-band top and the gap of 2.15 eV are HSE06's by our DFT code for the crystal's own cell, whose atoms were relaxed likewise, but on a k-mesh and with its symmetry kept. That hardly changed the gap.", "At each structure's end our DFT code searched for a lower electronic state, with the net spin free. The atoms were held in that search, so it can miss a state that is lower only once they have moved. For the states that count it found none more than 0.03 eV lower.", "With r²SCAN, VASP also relaxed the states that are stable or nearly so in a larger supercell, of 96 atoms whose images lie 14.2 Å apart, and corrected them likewise. That changed their energies by −0.06 eV at +1 and +0.05 eV at 0. One more state was run in that cell, but at a charge of +1 in a form that isn't r²SCAN's stable one, a carrier that was held in the first cell didn't stay localised there by our test, which can be too strict, so its energy is less sure. HSE06 wasn't run in that cell, and its energies at those charges are given the same changes. A still larger cell might move a level by up to as much again, either way. Any other charge takes the change of the nearest one that was repeated without a trapped carrier. Where its own hole is spread and not trapped, that state takes the change of the one without it.", "The defect is neutral at every Fermi level, with no level found in the gap. No positive state was found to be stable in the gap (though the crossing (+1/0) lies only 0.04 eV inside the valence band). No negative state was found to be stable in the gap (though the crossing (0/−1) lies only 0.26 eV inside the conduction band).", "Counting from the valence-band top, the study from r²SCAN's energies, in the same gap, has (+1/0) at 0.12 eV. That study's energy at a charge of +1 isn't plain r²SCAN's, whose self-interaction tends to spread a carrier. The trapped hole's energy is taken from its orbital, as calculated in the same structure without that carrier.", "At a charge of 0, it has 4 As at 2.86 Å, where Al had 4 As at 2.47 Å.", "At a charge of +2 it can rearrange, but the best such structure that was found misses being stable by 0.43 eV where it comes nearest: it has 4 As at 2.84 to 2.97 Å, where Al had 4 As at 2.47 Å, and lies 0.8 Å off the site, and 2 As atoms have moved 0.7 Å away from the defect's site.", "The defect's own relaxation in HSE06 gained 0.02 eV at +2, 0.01 eV at +1, 0.01 eV at 0, 0.02 eV at −1 and 0.02 eV at −2.", "Where La has a partly filled d or f shell, its levels are less sure, since its starting structures and spins come from semilocal functionals, and a hybrid too can misplace such a shell."], "on DD-RSH-CAM": ["Our DFT code then relaxed the perfect cell and six of the defect's structures in DD-RSH-CAM, on the same lattice. The perfect cell's atoms hardly moved. The valence-band top and the gap of 2.26 eV are DD-RSH-CAM's by our DFT code for the crystal's own cell, whose atoms were relaxed likewise, but on a k-mesh and with its symmetry kept. That hardly changed the gap. DD-RSH-CAM's share of exact exchange falls from 100% at short range to 11% at long range, which is the inverse of the crystal's electronic permittivity, and is half way between at 0.4 Å.", "At each structure's end our DFT code searched for a lower electronic state, with the net spin free. The atoms were held in that search, so it can miss a state that is lower only once they have moved. For the states that count it found none more than 0.03 eV lower.", "With r²SCAN, VASP also relaxed the states that are stable or nearly so in a larger supercell, of 96 atoms whose images lie 14.2 Å apart, and corrected them likewise. That changed their energies by −0.06 eV at +1 and +0.05 eV at 0. One more state was run in that cell, but at a charge of +1 in a form that isn't r²SCAN's stable one, a carrier that was held in the first cell didn't stay localised there by our test, which can be too strict, so its energy is less sure. DD-RSH-CAM wasn't run in that cell, and its energies at those charges are given the same changes. A still larger cell might move a level by up to as much again, either way. Any other charge takes the change of the nearest one that was repeated without a trapped carrier. Where its own hole is spread and not trapped, that state takes the change of the one without it.", "As the Fermi level rises through the gap, the defect's charge goes from +1 to 0. (+1/0) lies 0.06 eV above the valence-band top and 2.19 eV below the conduction-band bottom. No negative state was found to be stable in the gap (though the crossing (0/−1) lies only 0.15 eV inside the conduction band).", "Counting from the valence-band top, the study from r²SCAN's energies, in HSE06's gap of 2.2 eV, has (+1/0) at 0.12 eV. That puts (+1/0) 2.03 eV below HSE06's conduction-band bottom. That study's energy at a charge of +1 isn't plain r²SCAN's, whose self-interaction tends to spread a carrier. The trapped hole's energy is taken from its orbital, as calculated in the same structure without that carrier.", "At a charge of 0, it has 4 As at 2.85 Å, where Al had 4 As at 2.47 Å. At a charge of +1, with one unpaired electron and 50% of the atoms' spin on two As, it has 4 As at 2.84 to 2.94 Å, where Al had 4 As at 2.47 Å, and lies 0.6 Å off the site, and 2 As atoms have moved 0.6 to 0.7 Å away from the defect's site.", "At a charge of −2 it can rearrange, but the best such structure that was found misses being stable by 0.51 eV where it comes nearest: it has 4 As at 2.84 to 2.94 Å, where Al had 4 As at 2.47 Å, and lies 0.5 Å off the site, and 2 As atoms have moved 0.6 to 0.7 Å away from the defect's site.", "The defect's own relaxation in DD-RSH-CAM gained 0.01 eV at +2, 0.00 eV at +1, 0.00 eV at 0, 0.01 eV at −1 and 0.01 eV at −2.", "Where La has a partly filled d or f shell, its levels are less sure, since its starting structures and spins come from semilocal functionals, and a hybrid too can misplace such a shell.", "The level (+1/0) lies so near the valence-band top that the charge +1 may not be stable."]}, "run_times": ["HSE06 single point, with a search for lower states, in our DFT code (48 atoms): 124 s on 8 vCPUs (AMD EPYC).", "HSE06 relaxation, with a search for lower states, in our DFT code, 7 runs (48 atoms): 80 to 627 s each on 8 vCPUs (AMD EPYC, Intel Xeon).", "HSE06 band edges of the host in our DFT code, 2 runs (8 atoms): 7 to 12 s each on 16 vCPUs (AMD EPYC).", "HSE06 relaxation of the host's own cell in our DFT code (8 atoms): 13 s on 8 vCPUs (AMD EPYC).", "DD-RSH-CAM single point, with a search for lower states, in our DFT code (48 atoms): 121 s on 8 vCPUs (AMD EPYC).", "DD-RSH-CAM relaxation, with a search for lower states, in our DFT code, 7 runs (48 atoms): 56 to 1,306 s each on 8 vCPUs (AMD EPYC, Intel Xeon).", "DD-RSH-CAM band edges of the host in our DFT code, 2 runs (8 atoms): 8 to 15 s each on 16 vCPUs (AMD EPYC).", "DD-RSH-CAM relaxation of the host's own cell in our DFT code (8 atoms): 19 s on 8 vCPUs (AMD EPYC).", "HSE06 single point of a reference in our DFT code, 2 runs (1 to 4 atoms): 11 to 62 s each on 8 vCPUs (AMD EPYC).", "r²SCAN single point, with a search for lower states, in our DFT code, 3 runs (48 atoms): 37 to 57 s each on 8 vCPUs (AMD EPYC, Intel Xeon).", "r²SCAN single point of a reference in our DFT code, 2 runs (1 to 4 atoms): 2 to 6 s each on 8 vCPUs (AMD EPYC)."]}